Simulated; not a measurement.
{"formula": "LaNiRhSnAs", "space_group": "P4/nmm", "property": "electric field gradients and quadrupole couplings", "method": {"name": "r²SCAN", "program": "our DFT code", "known_error": "In our tests on 74 crystals, 83 quadrupole couplings of various elements lay typically 10% from the measured ones, and within 25% four times in five, though small ones can be far off."}, "notes": ["The gradients are for atoms at rest. Vzz is the tensor's principal value of largest size. A coupling is the size of eQVzz/h, for the isotope's tabulated quadrupole moment Q (Stone, IAEA, INDC(NDS)-0833, 2021).", "Spin–orbit coupling is left out, which can move the gradients at and beside Sn. In our tests it moved some heavy elements' by next to nothing, and Bi's in Bi₂Se₃ by over half.", "The gradient at Ni is less sure than the known error says. In our repeats of gradients over 0.3 × 10²¹ V/m² that passed our other checks, our DFT code's and VASP's sizes differed by over a quarter at 17 of 48 sites of Ni and 12 of 44 of Ir, against 4% of all others."], "caution": "Some of these results are doubtful; see the notes after them.", "values": {"sites": {"La": {"Vzz_1e21_V_per_m2": -5.88, "asymmetry": 0.0, "isotope": "139La", "quadrupole_coupling_size_MHz": 29.3, "highest_NQR_line_MHz": 6.27}, "Ni": {"Vzz_1e21_V_per_m2": -1.75, "asymmetry": 0.0, "isotope": "61Ni", "quadrupole_coupling_size_MHz": 6.87, "highest_NQR_line_MHz": 3.44}, "Rh": {"Vzz_1e21_V_per_m2": -2.38, "asymmetry": 0.0}, "Sn": {"Vzz_1e21_V_per_m2": -2.3, "asymmetry": 0.0}, "As": {"Vzz_1e21_V_per_m2": -8.98, "asymmetry": 0.0, "Vzz_axis": "along c", "isotope": "75As", "quadrupole_coupling_size_MHz": 67.5, "highest_NQR_line_MHz": 33.8}}}, "structure": {"origin_choice": 2, "cell": {"a": 4.43, "c": 9.918}, "sites": [["La", "2c", 0.25, 0.25, 0.2681], ["Ni", "2c", 0.25, 0.25, 0.594], ["Rh", "2a", 0.75, 0.25, 0], ["Sn", "2c", 0.25, 0.25, 0.8566], ["As", "2b", 0.75, 0.25, 0.5]], "relaxed_in": "r²SCAN", "starting_structure": "a calculated one from the Open Quantum Materials Database"}, "ground_state": {"method": "r²SCAN", "program": "our DFT code", "energy_above_hull_meV_per_atom": 76, "magnetic_order": "none"}, "notes_on_the_results": {"notes": ["By Löwdin's projections, As's p orbital along the axis of Vzz holds 1.33 electrons, and the two across it 1.18 each on average. These counts move charge from anions to cations, so they compare only between sites with like neighbours, and to about 0.03 electron. In our tests an imbalance of under 0.2 electron followed the gradient poorly.", "At La, Ni, Rh and Sn, a coarser mesh of k-points may change the gradient by up to a quarter, or by 0.04 × 10²¹ V/m² where it is small."]}, "run_times": {"this_property": ["Our DFT code, r²SCAN single point with electric field gradients (10 atoms, 2,028 k-points): 17 s on 16 vCPUs (AMD EPYC).", "Our DFT code, r²SCAN single point with electric field gradients (10 atoms, 968 k-points): 90 s on 4 vCPUs (Intel Xeon).", "Our DFT code, r²SCAN single point (10 atoms, 486 k-points): 54 s on 4 vCPUs (Intel Xeon).", "Together these used 14 vCPU-minutes."]}}